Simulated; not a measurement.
{"formula": "C8H6FNO", "space_group": "P2_1", "property": "relaxed structure and formation energy", "method": {"name": "r²SCAN+rVV10", "program": "dft", "known_error": "On molecular and organic crystals with hydrogen in our tests, none with a Hubbard U, it put 14 formation energies 0.1 eV per atom below their measured enthalpies, and made volumes 5% too small, on average. Its competing phases and elements may have used any of our builds. Put on one zero, their energies agreed within 0.13 meV per atom in nine of ten, but about one magnetic run in fifty ended in another state."}, "notes": ["The hull is built from a list of measured and predicted phases of these elements, in the same method. Most of those were relaxed by a learned potential and then loosely by DFT, which in a few left the potential's cell as it was.", "The formation energy leaves out zero-point energy, which matters with so much hydrogen, and in our tests those of compounds rich in N–H bonds lay 0.06 to 0.19 eV per atom below their measured enthalpies.", "The cohesive energy is relative to free atoms, and not to free molecules.", "An organic compound can lie far above the hull and still keep, since its bonds change only over high barriers.", "The groups are judged by their atoms' distances, and leave out bonds to metals.", "A label such as C1 counts that element's sites, in the structure's order.", "The formation energy is relative to graphite, H₂ molecules, O₂ molecules, N₂ molecules and F₂ molecules.", "Our list of phases has no other structure of this formula, so none was compared.", "In a crystal of molecules, the gap in r²SCAN+rVV10 was typically 35 to 45% narrower than by G₀W₀ in our tests."], "structure": {"cell": {"a": 4.287, "b": 7.026, "c": 10.886, "beta": 95.49}, "sites": [["C", "2a", 0.0139, 0, 0.329], ["C", "2a", 0.0714, 0.7978, 0.7844], ["C", "2a", 0.1189, 0.6791, 0.6847], ["C", "2a", 0.1115, 0.2367, 0.1251], ["C", "2a", 0.2029, 0.9394, 0.2393], ["C", "2a", 0.2409, 0.9806, 0.7672], ["C", "2a", 0.2456, 0.0573, 0.1407], ["C", "2a", 0.3989, 0.9461, 0.6499], ["H", "2a", 0.0258, 0.4102, 0.593], ["H", "2a", 0.0819, 0.1019, 0.752], ["H", "2a", 0.1533, 0.3229, 0.0457], ["H", "2a", 0.3224, 0.8037, 0.2484], ["H", "2a", 0.3898, 0.7074, 0.5313], ["H", "2a", 0.4137, 1.0179, 0.8434], ["O", "2a", 0.4262, 0.5563, 0.3985], ["N", "2a", 0.3127, 0.7708, 0.6073], ["F", "2a", 0.433, 0.9946, 0.0554]], "relaxed_in": "r²SCAN+rVV10", "before_relaxation": {"source": "a measured one from the Crystallography Open Database", "space_group": "P2_1", "cell": {"a": 4.39, "b": 7.153, "c": 11.019, "beta": 92.88}, "sites": [["C", "2a", 0.0136, 0, 0.3307], ["C", "2a", 0.0621, 0.7899, 0.7821], ["C", "2a", 0.1142, 0.6755, 0.6831], ["C", "2a", 0.1222, 0.2277, 0.128], ["C", "2a", 0.203, 0.9384, 0.2416], ["C", "2a", 0.2298, 0.9693, 0.7658], ["C", "2a", 0.2503, 0.0527, 0.1436], ["C", "2a", 0.3918, 0.9391, 0.6485], ["H", "2a", 0.0265, 0.424, 0.6012], ["H", "2a", 0.0868, 0.0762, 0.7583], ["H", "2a", 0.1588, 0.302, 0.0588], ["H", "2a", 0.2983, 0.8193, 0.2482], ["H", "2a", 0.3716, 0.7205, 0.5373], ["H", "2a", 0.378, 0.9923, 0.8349], ["O", "2a", 0.4357, 0.5484, 0.3993], ["N", "2a", 0.31, 0.768, 0.6055], ["F", "2a", 0.4367, 0.988, 0.0572]]}}, "values": {"formation_energy_eV_per_atom": -0.28, "energy_above_hull_meV_per_atom": 248, "cohesive_energy_eV_per_atom": 5.23, "band_gap_eV": 3.27, "gap_is_direct": false, "least_direct_gap_eV": 3.43, "density_g_per_cm3": 1.54, "volume_Å3_per_atom": 9.6, "magnetic_order": "none", "covalent_groups_of_non_metals_per_formula_unit": {"C8H6FNO": 1}, "dimensions_of_bonding": 0, "is_polar": true, "nearest_neighbours_Å": {"H–N": 1.02, "C–H": 1.08, "C–O": 1.23, "C–F": 1.36, "C–C": 1.38}, "neighbours": {"C1, C4 and C5": "1 H at 1.08 Å and 2 C at 1.38 to 1.39 Å (C–C–C 117 to 119°)", "C2": "3 C (1 at 1.38, 1 at 1.40 and 1 at 1.50 Å)", "C3": "2 C at 1.38 and 1.40 Å and 1 N at 1.40 Å", "C6": "2 H at 1.09 Å (107° apart) and 2 C at 1.50 and 1.52 Å (C–C–C 103°)", "C7": "1 F at 1.36 Å and 2 C at 1.38 and 1.39 Å", "C8": "1 O at 1.23 Å, 1 N at 1.35 Å (O–C–N 126°) and 1 C at 1.52 Å", "H1, H2, H3, H4 and H6": "1 C at 1.08 to 1.09 Å", "H5": "1 N at 1.02 Å, facing 1 O at 1.81 Å (N–H···O 164°)", "O": "1 C at 1.23 Å", "N": "1 H at 1.02 Å and 2 C at 1.35 and 1.40 Å (C–N–C 112°)", "F": "1 C at 1.36 Å"}, "lowest_mixture_of_other_formulas": [{"formula": "C", "share_of_atoms": 0.471}, {"formula": "NH4F", "space_group": "P-43m", "share_of_atoms": 0.353, "formation_energy_eV_per_atom": -0.962, "structure_is_from": "our own calculations"}, {"formula": "H2O", "space_group": "R-3", "share_of_atoms": 0.176, "formation_energy_eV_per_atom": -1.067, "structure_is_from": "the Materials Project"}], "energy_above_that_mixture_meV_per_atom": 248}, "measured": ["Measured at 180 K: a = 4.390 Å, b = 7.153 Å, c = 11.019 Å and β = 92.88° (Day and Motherwell, Crystal Growth & Design, 2006; COD 4508806). The relaxed volume is 5.5% smaller. In the measured cell, the relaxed fractional coordinates put every atom but H within 0.07 Å of its measured place, and every H within 0.23 Å. A measured place of H is often rough, above all where it was found with X-rays, which hardly see H and put it too near the atom that it is bonded to.", "Measured: volume 10.16 Å³/atom (180 K, diffraction)."], "notes_on_the_results": {"notes": ["DFT reaches this structure both by itself and after a learned potential has taken the relaxation's first steps. No distortion of lower symmetry was looked for, except any that an order of spins or orbitals brings, so the crystal may be unstable against one.", "Its volume ends 6% smaller than in the measured structure from which it began. The calculation leaves out thermal and zero-point expansion.", "The strongest bonds, judged by their lengths, form separate C₈H₆ONF groups, and the shortest contact between those is H–O at 1.81 Å. Between atoms other than H it is O–N at 2.81 Å.", "The NH₄F in the mixture lies 11 meV per atom below a measured form, which is in space group P6_3mc (COD 2107259).", "No moments survive from a start with parallel spins.", "The band gap is indirect, from the zone-boundary point k = (0.5, 0, −0.5) to Γ. The least direct gap lies at the zone-boundary point k = (0.5, 0, −0.5). Here k is in the reciprocal axes of the conventional cell."]}, "run_times": {"relaxation_and_ground_state": ["The learned potential PET-MAD, first guess at the structure, which DFT may not use (34 atoms): 31 s on 4 vCPUs (AMD EPYC).", "r²SCAN+rVV10 single point, 2 runs (34 atoms, spin-polarised): 12 s (24 k-points) and 13 s (30 k-points) on 16 vCPUs.", "r²SCAN+rVV10 relaxation, 5 runs (34 atoms): from 11 s (36 k-points, 2 steps) to 21 s (30 k-points, 14 steps) on 16 vCPUs (AMD EPYC), summing to 74 s.", "r²SCAN+rVV10 single point with band energies, 2 runs (34 atoms, 36 k-points): 6 s (bands at 21 k-points) and 14 s (bands at 72 k-points) on 16 vCPUs (AMD EPYC).", "Together these used 34 vCPU-minutes."]}}